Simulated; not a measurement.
{"formula": "Nb2MnAl3", "space_group": "P6_3/mmc", "property": "magnetic moments under pressure", "method": {"name": "r²SCAN, from cells of slightly less and more volume with the shape and atoms relaxed, at 0 K", "program": "dft", "known_error": "In our tests of r²SCAN on three strongly magnetic metals, the net moment's fall with pressure was within 12% of the measured one in two of them, but three times too small in YFe₂, and in 29 crystals whose d ln m/d ln V was 1 or more, another meta-GGA found no magnetic order in half, and typically differed by a factor of two in the rest."}, "notes": ["The remaining notes are on the crystal's structure and ground state.", "r²SCAN can give a metal moments that are too large, or that the real one lacks, and can choose the wrong order."], "caution": "The crystal's structure or ground state is in some doubt; see the notes after the results.", "values": {"log_moment_slope_with_log_volume": 1.01, "hydrostatic_bulk_modulus_GPa": 147}, "structure": {"cell": {"a": 5.128, "c": 8.188}, "sites": [["Nb", "4f", "1/3", "2/3", 0.0622], ["Mn", "2a", 0, 0, 0], ["Al", "6h", 0.8311, 0.6622, 0.25]], "relaxed_in": "r²SCAN", "starting_structure": "a calculated one from the Alexandria database"}, "ground_state": {"method": "r²SCAN", "program": "dft", "energy_above_hull_meV_per_atom": 0, "magnetic_order": "antiferromagnetic"}, "notes_on_the_results": {"notes": ["With 2% less and more volume (steps of 0.02 in ln V), and the shape and atoms relaxed, in the same magnetic order, the pressure changes by +3.06 and −2.82 GPa, which is a bulk modulus of 147 GPa. Each 1% of volume changes a by 0.34% and c by 0.32%.", "The integral of the spin density's size, which is 0.67 μB per atom, changes by −2.07% when squeezed and by +1.98% when stretched, so d ln m/d ln V is 1.01.", "The remaining notes are on the crystal's structure and ground state.", "A non-collinear magnetic order, of which none was calculated, is likely to be lower.", "In its magnetic order, a distortion strains the crystal by up to 0.3%, which is averaged out in the structure that is given."]}, "run_times": {"this_property": ["r²SCAN relaxation in a fixed cell, 6 runs (24 atoms, 224 k-points, spin-polarised): from 18 s (1 step) to 3.2 min (3 steps) on 16 vCPUs, summing to 7.0 min."]}}